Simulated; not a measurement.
{"formula": "LiCe2AgO2Te2", "space_group": "P-4m2", "property": "magnetic ground state among collinear orders", "method": {"name": "r²SCAN", "program": "dft", "known_error": "On compounds of Ce, Yb and the actinides in our tests, it told rightly whether a magnet has a net moment or is an antiferromagnet in 29 of 41, and gave moments to 30 of 43 that have no magnetic order. Its competing phases and elements may have used any of our builds. Put on one zero, their energies agreed within 0.13 meV per atom in nine of ten, but about one magnetic run in fifty ended in another state."}, "notes": ["The moments are spins alone, and a site's is that within a sphere whose radius is about 0.4 of its atom's shortest bond.", "The values with spin–orbit coupling rest on a further run, with no atom moved and the spins started along c. All the others leave it out. A small change in Ce's spin doesn't show that the coupling matters little.", "r²SCAN leaves the 4f electron of trivalent Ce at the Fermi level, which can make an insulator a metal. A partly filled 4f shell has several states in r²SCAN, and a calculation can end in one that is up to 0.1 eV per atom above the lowest.", "Beside the open 4f shell of trivalent Ce, Eu or Yb, the gap in r²SCAN usually opens at the 4f levels, and was 4 to 8 times too narrow in our tests on five oxides.", "The moment on Ce is the spin alone, without the orbital moment, which opposes the spin and is usually larger."], "caution": "Some of these results are doubtful; see the notes after them.", "values": {"magnetic_order": "ferromagnetic", "kind_of_order_is_decided_in_this_method": false, "net_moment_μB_per_formula_unit": 2.0, "magnetisation_T": 0.14, "site_moments_μB": {"Ce": 0.94}, "with_spin_orbit": {"sizes_of_spin_moments_μB": {"Ce": 0.93}, "net_spin_moment_μB_per_formula_unit": 1.98}, "without_it_on_the_same_k_points": {"sizes_of_spin_moments_μB": {"Ce": 0.94}, "net_spin_moment_μB_per_formula_unit": 2.0}, "list_of_orders_from_another_structure_or_filling": [{"order": "spins opposed in half of the Ce–Ce pairs at 3.74 Å, half at 4.19 Å and half at 8.08 Å", "energy_meV_per_magnetic_atom": -94}, {"order": "parallel spins", "energy_meV_per_magnetic_atom": 0}, {"order": "spins opposed in none of the Ce–Ce pairs at 3.74 Å, none at 4.19 Å and all at 8.08 Å", "energy_meV_per_magnetic_atom": 0.5}, {"order": "spins opposed in all of the Ce–Ce pairs at 3.74 Å, none at 4.19 Å and none at 8.08 Å", "energy_meV_per_magnetic_atom": 3.3}]}, "structure": {"cell": {"a": 4.201, "c": 9.769}, "sites": [["Li", "1a", 0, 0, 0], ["Ag", "1b", 0.5, 0.5, 0], ["Ce", "2g", 0, 0.5, 0.3838], ["O", "1c", 0.5, 0.5, 0.5], ["O", "1d", 0, 0, 0.5], ["Te", "2g", 0, 0.5, 0.8076]], "relaxed_in": "r²SCAN", "starting_structure": "a calculated one from the Open Quantum Materials Database"}, "ground_state": {"method": "r²SCAN", "program": "dft", "energy_above_hull_meV_per_atom": 4}, "notes_on_the_results": {"notes": ["By their coarse meshes of k-points, the list's energies can be several meV off.", "The magnetic order is undecided, since no other order was obtained on this structure. The values are for the one that reached it.", "This is the lowest state found from eight collinear starts. The list's distances and energies, per Ce, are from rougher runs with fewer k-points, on the structure to which parallel spins first relaxed. With the two compared states relaxed and with the full k-points, the lowest of them no longer lies lower. The list leaves out further states, from +3.4 up.", "Parallel spins gain 96 meV per Ce by a distortion that changes the crystal's symmetry, to which an opposed start led. Much of that gain may come from another filling of the f orbitals, and not from the atoms' moves. No other order was obtained there, so none is compared with it.", "A distortion to a lower symmetry shifts atoms by up to 0.01 Å, which is averaged out in the structure that is given.", "The list is from before parallel spins gained 96 meV per Ce, so its differences hold much of that gain, and aren't couplings of the spins."]}}